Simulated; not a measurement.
{"guest": "Ag", "face": "Rh(110)", "about": "Ag in place of Rh, from the face inwards. That bears on whether it gathers at the face of a growing film of Rh, or is buried in it.", "method": "Plane-wave PAW DFT in VASP 6.6.1, with its usual datasets at 450 eV. rev-vdW-DF2 made the structures, from the proposals of the learned potential PET-MAD. RPBE, BEEF-vdW and r²SCAN+rVV10 are single points on those, with all lengths scaled to each one's own lattice. The face is an ideal one, in a small cell with no other defect, and energies are electronic unless they say otherwise. The slab is Rh48, 9.3 Å thick with its lowest 12 atoms held, in a cell of 0.61 nm² by 22.9 Å. Its k-mesh is 3×3 for structures and 4×4 shifted for energies, which are extrapolated from a Gaussian smearing of 0.2 eV, and have a dipole correction. The slab's runs have no spin, and each state was tested for a magnet from one start in rev-vdW-DF2. Against rev-vdW-DF2's, lengths are +1.2% in RPBE, +1.2% in BEEF-vdW, -0.3% in r²SCAN+rVV10. The guest is counted from solid Ag, and the atom that it replaces from solid Rh.", "search": "One Rh atom was replaced in each of 4 of its planes. At each site, PET-MAD relaxed 32 starts up to 1.5 Å off the site, and DFT the lowest one or two that stayed within 2.4 Å of it and left the other atoms on theirs. Any structure in which whole planes of the film had slid was set aside, even if lower, since these values are for the unfaulted film. The guest may be lower between the atoms, on top of the face, or where a neighbour has filled the site, none of which is sought here, and nor is any barrier.", "known_errors": ["Our check against measurements, mostly quoted ones, had only lone atoms in pure metals, with no halogen and only two on a lattice site. It added the interstitials' zero-point energies. For the deepest H's energy against the enthalpy of solution in the bulk, in 14 cases (H), rev-vdW-DF2 was off by a mean 0.11 eV (24% of their mean size), and by 21% in the changes between them, which met our mark. The first figure is 42% in RPBE, 52% in BEEF-vdW and 23% in r²SCAN+rVV10. For the face's state against the deepest, beside the enthalpy of segregation, in 15 cases (C, S, Si and H), rev-vdW-DF2 was off by a mean 0.29 eV (23% of their mean size), and by 56% in the changes between them, which missed our mark. The first figure is 25% in RPBE, 25% in BEEF-vdW and 30% in r²SCAN+rVV10. Those on a lattice site were off by 0.70 eV (50%) and 0.75 eV (79%), against measurements that we had marked beforehand as weak.", "In random samples, the differences between a case's states and tops moved by a mean 0.01 eV (1% of their mean size) and at most 0.10 eV, in 174 cases, with two more k-points each way in rev-vdW-DF2. Lone atoms' formation energies then moved by a mean 0.01 eV (1% of their mean size) and at most 0.14 eV, in 171 cases. The Bader charges' grid wasn't tested.", "Our DFT code, a second code with its own datasets, differed on the energies between states and tops by a mean 0.02 eV (1% of their mean size) and at most 0.14 eV, in 122 cases, and in r²SCAN+rVV10 by a mean 0.02 eV (1% of their mean size) and at most 0.15 eV, in 122 cases. It didn't repeat the formation energies.", "On lattice sites, a larger slab moved those differences in rev-vdW-DF2 by a mean 0.11 eV (13% of their mean size) and at most 0.53 eV, in 18 cases, and the formation energies by a mean 0.09 eV (5% of their mean size) and at most 0.59 eV, in 20 cases.", "Between the atoms, a larger slab moved those differences in rev-vdW-DF2 by a mean 0.08 eV (4% of their mean size) and at most 0.37 eV, in 9 cases, and the formation energies by a mean 0.05 eV (4% of their mean size) and at most 0.20 eV, in 9 cases.", "With three times the starts, on the same potential, 1 of 119 states and 1 of 15 tops were new or over 0.05 eV lower."], "sites": [{"site_under_the_outermost_atoms_Å": 0.0, "the_guest_lies": "in the site", "formation_energy_eV": {"rev-vdW-DF2": -0.3, "RPBE": -0.26, "BEEF-vdW": -0.29, "r²SCAN+rVV10": -0.3, "range": "0.04 eV, 14% of their mean size", "signs": "agree"}, "energy_over_that_at_5.2_Å_eV": {"rev-vdW-DF2": -1.39, "RPBE": -1.38, "BEEF-vdW": -1.37, "r²SCAN+rVV10": -1.4, "range": "0.03 eV, 2% of their mean size", "signs": "agree"}, "in_rev-vdW-DF2": {"move_off_the_site_Å": 0.34, "height_over_the_clean_face's_outermost_atoms_Å": 0.34, "nearest_neighbours_Å": {"Rh": [2.77, 2.77, 2.8, 2.81, 2.81, 2.81, 2.91]}, "bader_charge_e": 0.03, "largest_move_of_a_film_atom_Å": 0.06, "it_and_its_neighbours_Å": "Ag 0.00 0.00 0.34; Rh -0.91 2.59 -0.01; Rh 0.91 -2.59 -0.01; Rh 1.35 1.90 -1.22; Rh -1.35 -1.90 -1.22; Rh 2.24 -0.63 -1.23; Rh -2.24 0.63 -1.23; Rh 0.00 0.00 -2.58"}}, {"site_under_the_outermost_atoms_Å": 1.2, "the_guest_lies": "in the site", "formation_energy_eV": {"rev-vdW-DF2": 0.82, "RPBE": 0.85, "BEEF-vdW": 0.81, "r²SCAN+rVV10": 0.83, "range": "0.04 eV, 5% of their mean size", "signs": "agree"}, "energy_over_that_at_5.2_Å_eV": {"rev-vdW-DF2": -0.27, "RPBE": -0.27, "BEEF-vdW": -0.28, "r²SCAN+rVV10": -0.28, "range": "0.01 eV, 4% of their mean size", "signs": "agree"}, "in_rev-vdW-DF2": {"move_off_the_site_Å": 0.1, "height_over_the_clean_face's_outermost_atoms_Å": -1.1, "nearest_neighbours_Å": {"Rh": [2.68, 2.68, 2.68, 2.68, 2.72, 2.72, 2.78, 2.78, 2.78, 2.78, 2.86]}, "bader_charge_e": 0.03, "largest_move_of_a_film_atom_Å": 0.11, "it_and_its_neighbours_Å": "Ag 0.00 0.00 -1.10; Rh -1.42 -1.97 0.04; Rh 1.42 1.97 0.04; Rh 2.35 -0.64 0.03; Rh -2.35 0.64 0.03; Rh 0.91 -2.56 -1.16; Rh -0.91 2.56 -1.16; Rh -1.35 -1.92 -2.59; Rh 1.35 1.92 -2.59; Rh 2.26 -0.64 -2.59; Rh -2.26 0.64 -2.59; Rh 0.00 0.00 -3.96"}}, {"site_under_the_outermost_atoms_Å": 4.0, "the_guest_lies": "in the site", "formation_energy_eV": {"rev-vdW-DF2": 1.05, "RPBE": 1.06, "BEEF-vdW": 1.04, "r²SCAN+rVV10": 1.06, "range": "0.02 eV, 2% of their mean size", "signs": "agree"}, "energy_over_that_at_5.2_Å_eV": {"rev-vdW-DF2": -0.05, "RPBE": -0.05, "BEEF-vdW": -0.05, "r²SCAN+rVV10": -0.05, "range": "0.00 eV, of values near zero", "signs": "agree"}, "in_rev-vdW-DF2": {"move_off_the_site_Å": 0.06, "height_over_the_clean_face's_outermost_atoms_Å": -3.89, "nearest_neighbours_Å": {"Rh": [2.71, 2.71, 2.71, 2.71, 2.72, 2.72, 2.72, 2.72, 2.73, 2.73, 2.78, 2.79]}, "bader_charge_e": 0.04, "largest_move_of_a_film_atom_Å": 0.09, "it_and_its_neighbours_Å": "Ag 0.00 0.00 -3.89; Rh -1.36 -1.92 -5.24; Rh 1.36 1.92 -5.24; Rh 2.27 -0.64 -5.24; Rh -2.27 0.64 -5.24; Rh 0.91 -2.57 -3.94; Rh -0.91 2.57 -3.94; Rh 1.37 1.93 -2.55; Rh -1.37 -1.93 -2.55; Rh 2.29 -0.64 -2.55; Rh -2.29 0.64 -2.55; Rh 0.00 0.00 -6.67; Rh 0.00 0.00 -1.11"}}, {"site_under_the_outermost_atoms_Å": 5.2, "the_guest_lies": "in the site", "formation_energy_eV": {"rev-vdW-DF2": 1.09, "RPBE": 1.11, "BEEF-vdW": 1.09, "r²SCAN+rVV10": 1.1, "range": "0.02 eV, 2% of their mean size", "signs": "agree"}, "in_rev-vdW-DF2": {"move_off_the_site_Å": 0.0, "height_over_the_clean_face's_outermost_atoms_Å": -5.23, "nearest_neighbours_Å": {"Rh": [2.69, 2.7, 2.7, 2.7, 2.7, 2.72, 2.72, 2.72, 2.75, 2.75, 2.75, 2.75]}, "bader_charge_e": 0.03, "largest_move_of_a_film_atom_Å": 0.08, "it_and_its_neighbours_Å": "Ag 0.00 0.00 -5.23; Rh 0.00 0.00 -7.92; Rh 1.36 1.93 -3.91; Rh -1.36 -1.93 -3.91; Rh -2.27 0.64 -3.91; Rh 2.27 -0.64 -3.91; Rh -0.91 2.57 -5.22; Rh 0.91 -2.57 -5.22; Rh 0.00 0.00 -2.51; Rh 1.36 1.93 -6.64; Rh -1.36 -1.93 -6.64; Rh -2.28 0.64 -6.64; Rh 2.28 -0.64 -6.64"}}], "run_times": ["rev-vdW-DF2 single points on a crystal at several volumes in VASP, 2 runs (1 atoms): 347 to 361 s each on 16 vCPUs (AMD EPYC).", "RPBE single points on a crystal at several volumes in VASP, 2 runs (1 atoms): 27 to 28 s each on 16 vCPUs (AMD EPYC, Intel Xeon).", "BEEF-vdW single points on a crystal at several volumes in VASP, 2 runs (1 atoms): 242 to 414 s each on 16 vCPUs (AMD EPYC, Intel Xeon).", "r²SCAN+rVV10 single points on a crystal at several volumes in VASP, 2 runs (1 atoms): 82 to 118 s each on 16 vCPUs (AMD EPYC).", "a search with the learned potential PET-MAD, 5 runs (48 atoms): 48 to 74 s each on 16 vCPUs (AMD EPYC, Intel Xeon).", "rev-vdW-DF2 relaxation of a slab in VASP, with the learned potential PET-MAD choosing the steps, 6 runs (48 atoms): 690 to 1,099 s each on 16 vCPUs (AMD EPYC, Intel Xeon).", "rev-vdW-DF2 single point on a slab in VASP, with Bader's charges by critic2, 5 runs (48 atoms): 408 to 870 s each on 16 vCPUs (AMD EPYC, Intel Xeon).", "RPBE, BEEF-vdW and r²SCAN+rVV10 single points on a slab in VASP, 5 runs (48 atoms): 1,880 to 4,231 s each on 16 vCPUs (AMD EPYC, Intel Xeon).", "rev-vdW-DF2 test for spin in VASP, 5 runs (48 atoms): 2,997 to 7,704 s each on 16 vCPUs (AMD EPYC, Intel Xeon)."]}